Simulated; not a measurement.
{"material": "amorphous SiO₂/largely crystalline HfO₂ with an oxide layer of 75% V and 25% Dy", "family": "dipole layers between amorphous silica and largely crystalline hafnia", "design": {"dopant": "V", "codopant": "Dy", "share": 25}, "added_cations_1e14_per_cm2": {"Dy": 1.81, "V": 5.44}, "method": "Learned potentials made this structure. NEP89 quenched the two films, and PET-MAD relaxed them, and then, with every mass set to 25 u, melted the middle of the stack at 5000 K, held it at 3200 K for 4.5 ps, cooled it to 1400 K in 9 ps and then to 100 K, and relaxed it. r²SCAN in our DFT code at 500 eV (PAW, Γ point, dipole correction) then relaxed it for up to 12 steps, towards 0.12 eV/Å. Atoms tagged 0 stayed where the potentials put them, and those tagged 2 moved as one body. The undoped stacks' and crystalline oxides' values were calculated beforehand in our DFT code, with the same PAW files. A threshold shift is the vacuum step of a blank, which is the same stack with a layer of HfO₂, less this stack's. The learned potential is poor for open 4f shells, so it melted Y in place of Dy, and only the DFT relaxation tells the two apart. There Dy is trivalent, with its 4f electrons held in the core, so their levels are left out of the gap.", "check_against_measurements": "This method missed its check: for six elements, differences between mean shifts were 0.32 V off, where 0.25 was allowed and predicting no change gives 0.44. That supports a large change's direction, and not its size. The other quantities are unchecked. Measured with Dy alone, in other stacks: about −0.25 V from a 1 nm cap, of which an unknown share reached the interface (Van Elshocht et al., Journal of Vacuum Science and Technology B 27, 209, 2009). No measured shift was compared for V.", "limits": "There is no silicon channel, gate metal or fixed charge, and the layer was put at the interface by hand. The potentials have no explicit long-range electrostatics. PET-MAD's energies favour large dipoles more than r²SCAN's do, so it probably exaggerates differences between layers. The slab's free faces can set its gap. The melt's height is fixed by an assumed volume for each oxide, which the added thickness mostly repeats.", "note": "This is one small glass. Its step scatters from glass to glass by 0.6 to 1.2 V, depending on the layer, so only the mean of many is a prediction. A state's shares are as our DFT code divides it among the atoms, and another division would give other shares.", "caution": "Some of these results are doubtful; see the notes after them.", "zero_of_the_shifts": "The blank only adds HfO₂ to HfO₂, which should shift nothing, yet its vacuum step lies 0.26 ± 0.05 V from that of the stack with no layer, for an unknown cause. So the zero of these shifts is unsure by about that much, and those from the blank were mostly more negative than the measured ones. This layer's mean shift is negative from the blank and positive from the stack with no layer, so the calculation doesn't show which way it moves a threshold.", "threshold_shift_of_all_cells_V": {"mean": -0.246, "standard_error": 0.07, "cells": 124, "mean_from_the_stack_with_no_layer": 0.017}, "r2SCAN": {"vacuum_step_hafnia_less_silica_eV": -1.861, "slab_gap_eV": 1.484, "highest_filled_state_shares": {"O": 0.93, "Si": 0.07, "Hf": 0.0, "V": 0.0, "Dy": 0.0}, "lowest_empty_state_shares": {"O": 0.29, "Si": 0.0, "Hf": 0.01, "V": 0.69, "Dy": 0.0}, "threshold_shift_V": 0.478, "largest_force_left_eV_per_angstrom": 0.066, "dopants": {"Dy": {"effective_coordination_number": 5.07, "oxygen_bond_angstrom": 2.225, "share_of_its_oxygens_on_Si": 0.3, "share_of_its_oxygens_on_Hf": 0.4}, "V": {"effective_coordination_number": 3.82, "oxygen_bond_angstrom": 1.71, "share_of_its_oxygens_on_Si": 0.09, "share_of_its_oxygens_on_Hf": 0.68}}, "Si_O_Si_bridges": 44, "oxygens_on_one_Si": 7, "O_O_bonds": 0}, "structure_from_the_learned_potentials": {"cell_angstrom": [10.5, 10.5, 30.0], "elements": "O O O O O O O O Si O Si O O O Si O Si O O Si O Si O O Si Si Si O O O Si O O O Si O Si O O O Si O O O O O O O O Si Si Si Si O Si O O O O Si O O Si O Si O Si O O O Si Si Hf O O Hf Hf O O O O Hf O O O O O Hf O Hf O O O O Hf O O Hf O Hf O Hf O O O O O O Hf O O O O Hf Hf Hf O Hf O O Hf O O O Hf O Hf O O O Hf Hf O O Hf O Hf O O O Hf O Hf O O O O V V O O O O O V O O O Dy V O V V O O O O O O Dy", "tags": "00101010110110110010100000011110010101010110100010100010111100111010101121212222121221211112112121121212221122221211212211212212212211211112121111111111111111111111111111", "positions_angstrom": [[5.346, 7.885, 5.654], [6.791, 5.822, 6.055], [9.136, 0.162, 11.475], [0.037, 2.566, 6.87], [5.284, 3.028, 12.296], [3.437, 4.273, 8.289], [7.774, 6.991, 11.951], [1.665, 0.792, 5.902], [4.205, 7.586, 11.485], [5.549, 2.432, 8.259], [1.586, 2.216, 6.664], [7.264, 5.213, 10.005], [0.723, 5.825, 11.528], [2.336, 8.826, 7.4], [6.668, 1.63, 8.897], [1.717, 3.688, 9.983], [7.77, 0.373, 6.503], [4.191, 5.452, 6.03], [7.73, 2.141, 12.804], [1.474, 7.513, 7.877], [4.351, 0.572, 12.285], [8.383, 5.905, 6.324], [7.542, 0.557, 8.098], [5.347, 9.317, 7.85], [9.937, 8.491, 6.114], [5.214, 8.133, 8.965], [2.143, 9.734, 6.039], [5.667, 0.841, 17.22], [5.206, 6.324, 11.284], [4.069, 8.389, 10.053], [10.347, 9.99, 12.347], [5.153, 6.782, 8.05], [8.458, 3.424, 8.189], [2.719, 2.565, 12.698], [2.932, 2.97, 9.104], [4.882, 8.495, 12.63], [5.375, 6.476, 6.453], [0.914, 5.452, 17.26], [8.534, 5.994, 7.949], [2.693, 7.308, 11.901], [9.028, 3.075, 6.691], [7.02, 1.412, 10.434], [9.785, 4.541, 9.967], [8.937, 9.77, 6.204], [0.276, 3.26, 12.112], [9.098, 7.178, 5.577], [3.725, 9.862, 5.598], [1.899, 6.135, 7.097], [0.367, 8.558, 11.715], [8.52, 4.809, 9.06], [6.776, 6.578, 10.781], [2.922, 4.879, 6.858], [5.168, 9.394, 6.222], [10.449, 7.977, 7.568], [5.331, 9.991, 12.952], [0.84, 8.941, 5.335], [6.603, 7.893, 9.791], [1.0, 0.627, 12.327], [6.842, 10.21, 12.497], [1.162, 2.15, 12.932], [6.382, 10.398, 5.789], [2.355, 1.893, 8.05], [1.267, 7.302, 11.125], [3.788, 2.232, 10.271], [7.73, 0.877, 11.8], [8.192, 1.866, 5.995], [4.026, 2.124, 11.868], [2.261, 3.598, 6.066], [1.491, 7.347, 9.503], [8.988, 4.465, 5.84], [0.564, 4.315, 10.911], [6.524, 3.138, 13.34], [3.965, 2.294, 24.24], [6.909, 2.419, 18.902], [2.676, 4.047, 24.61], [5.508, 4.135, 19.463], [1.3, 4.045, 23.14], [0.177, 9.296, 22.843], [7.957, 5.789, 22.649], [7.952, 9.29, 22.649], [8.192, 1.17, 15.849], [3.962, 9.294, 24.241], [6.687, 3.902, 21.075], [5.43, 5.794, 22.842], [5.116, 7.544, 24.661], [4.446, 2.532, 19.948], [2.703, 9.294, 22.657], [2.423, 2.157, 20.167], [9.927, 5.356, 14.85], [6.725, 2.474, 16.576], [9.03, 7.783, 19.805], [7.921, 7.542, 24.601], [6.597, 0.597, 20.996], [4.264, 8.451, 20.203], [1.299, 7.546, 23.142], [0.249, 5.935, 19.811], [2.671, 0.544, 24.612], [2.273, 9.398, 20.386], [1.718, 7.554, 21.117], [3.967, 5.794, 24.238], [6.815, 7.113, 15.654], [6.551, 4.045, 23.135], [6.726, 9.6, 18.912], [10.362, 7.546, 24.665], [5.118, 4.044, 24.662], [2.673, 7.547, 24.613], [5.275, 10.077, 14.616], [7.958, 4.272, 16.316], [9.21, 9.294, 24.233], [2.707, 5.798, 22.656], [0.18, 2.296, 22.844], [5.426, 9.296, 22.845], [0.188, 0.192, 16.449], [9.212, 2.295, 24.233], [1.241, 1.934, 16.445], [0.088, 7.405, 18.471], [5.113, 0.545, 24.664], [8.043, 9.468, 20.451], [7.92, 0.546, 24.598], [10.36, 0.545, 24.662], [6.986, 5.864, 17.191], [3.548, 0.263, 19.532], [7.923, 4.047, 24.611], [8.562, 9.092, 16.311], [6.543, 0.546, 23.132], [7.954, 2.303, 22.65], [5.464, 0.771, 19.257], [0.183, 5.797, 22.849], [10.365, 4.043, 24.664], [9.107, 0.583, 20.259], [1.297, 0.545, 23.14], [9.212, 5.793, 24.236], [5.684, 4.241, 17.421], [1.712, 3.941, 21.006], [6.546, 7.546, 23.132], [4.55, 5.875, 20.255], [2.287, 5.743, 20.44], [1.46, 0.601, 21.049], [5.668, 7.332, 18.075], [2.705, 2.292, 22.658], [8.711, 5.717, 20.566], [5.428, 2.296, 22.844], [8.145, 2.305, 20.571], [9.303, 3.872, 20.453], [2.583, 3.61, 16.196], [9.724, 9.821, 13.878], [3.895, 9.02, 16.767], [3.596, 10.122, 15.338], [5.407, 7.352, 19.825], [1.624, 2.107, 18.427], [9.046, 6.308, 17.39], [6.704, 7.629, 20.979], [6.003, 2.607, 14.799], [7.2, 5.568, 19.244], [2.741, 7.681, 17.035], [2.464, 7.135, 18.633], [2.529, 9.46, 14.381], [3.361, 6.239, 16.282], [8.042, 6.342, 13.899], [9.303, 10.384, 15.545], [10.221, 3.265, 16.742], [2.535, 4.899, 17.177], [9.714, 4.831, 16.391], [3.038, 1.072, 15.917], [0.776, 2.134, 14.478], [1.206, 7.98, 16.559], [3.121, 4.546, 18.773], [7.06, 4.619, 13.481], [0.858, 9.13, 19.06], [6.359, 9.134, 16.705]]}, "structure_after_r2SCAN": {"cell_angstrom": [10.5, 10.5, 30.0], "elements": "O O O O O O O O Si O Si O O O Si O Si O O Si O Si O O Si Si Si O O O Si O O O Si O Si O O O Si O O O O O O O O Si Si Si Si O Si O O O O Si O O Si O Si O Si O O O Si Si Hf O O Hf Hf O O O O Hf O O O O O Hf O Hf O O O O Hf O O Hf O Hf O Hf O O O O O O Hf O O O O Hf Hf Hf O Hf O O Hf O O O Hf O Hf O O O Hf Hf O O Hf O Hf O O O Hf O Hf O O O O V V O O O O O V O O O Dy V O V V O O O O O O Dy", "tags": "00101010110110110010100000011110010101010110100010100010111100111010101121212222121221211112112121121212221122221211212211212212212211211112121111111111111111111111111111", "positions_angstrom": [[5.346, 7.885, 5.654], [6.791, 5.822, 6.055], [9.208, 0.155, 11.332], [0.037, 2.566, 6.87], [5.363, 3.058, 12.228], [3.437, 4.273, 8.289], [7.834, 7.0, 11.888], [1.665, 0.792, 5.902], [4.222, 7.566, 11.477], [5.55, 2.445, 8.186], [1.586, 2.216, 6.664], [7.258, 5.205, 9.995], [0.715, 5.817, 11.528], [2.336, 8.826, 7.4], [6.654, 1.648, 8.846], [1.722, 3.686, 9.985], [7.77, 0.373, 6.503], [4.191, 5.452, 6.03], [7.809, 2.062, 12.714], [1.474, 7.513, 7.877], [4.463, 0.593, 12.247], [8.383, 5.905, 6.324], [7.542, 0.557, 8.098], [5.347, 9.317, 7.85], [9.937, 8.491, 6.114], [5.214, 8.133, 8.965], [2.143, 9.734, 6.039], [5.898, 0.7, 17.056], [5.241, 6.321, 11.285], [4.074, 8.381, 10.058], [10.428, 10.002, 12.2], [5.153, 6.782, 8.05], [8.458, 3.424, 8.189], [2.8, 2.558, 12.67], [2.932, 2.97, 9.104], [4.882, 8.498, 12.608], [5.375, 6.476, 6.453], [1.106, 5.403, 17.052], [8.534, 5.994, 7.949], [2.717, 7.249, 11.895], [9.028, 3.075, 6.691], [7.012, 1.438, 10.383], [9.769, 4.528, 9.992], [8.937, 9.77, 6.204], [0.323, 3.246, 12.118], [9.098, 7.178, 5.577], [3.725, 9.862, 5.598], [1.899, 6.135, 7.097], [0.424, 8.552, 11.629], [8.52, 4.809, 9.06], [6.796, 6.582, 10.754], [2.922, 4.879, 6.858], [5.168, 9.394, 6.222], [10.449, 7.977, 7.568], [5.427, 9.971, 12.866], [0.84, 8.941, 5.335], [6.609, 7.901, 9.781], [1.085, 0.63, 12.166], [6.92, 10.125, 12.326], [1.248, 2.115, 12.859], [6.382, 10.398, 5.789], [2.355, 1.893, 8.05], [1.305, 7.268, 11.097], [3.817, 2.233, 10.244], [7.786, 0.831, 11.674], [8.192, 1.866, 5.995], [4.107, 2.136, 11.828], [2.261, 3.598, 6.066], [1.527, 7.3, 9.489], [8.988, 4.465, 5.84], [0.566, 4.302, 10.908], [6.638, 3.102, 13.23], [4.226, 2.123, 24.048], [7.137, 2.284, 18.716], [2.937, 3.876, 24.418], [5.756, 3.986, 19.285], [1.56, 3.875, 22.948], [0.438, 9.125, 22.651], [8.218, 5.618, 22.457], [8.213, 9.12, 22.456], [8.443, 1.159, 15.703], [4.223, 9.123, 24.048], [6.942, 3.748, 20.886], [5.691, 5.624, 22.65], [5.377, 7.373, 24.469], [4.673, 2.4, 19.749], [2.964, 9.123, 22.465], [2.67, 1.985, 20.025], [10.154, 5.18, 14.672], [6.919, 2.36, 16.422], [9.252, 7.638, 19.602], [8.182, 7.372, 24.409], [6.842, 0.447, 20.81], [4.491, 8.277, 20.015], [1.56, 7.376, 22.949], [0.471, 5.792, 19.614], [2.932, 0.373, 24.419], [2.504, 9.233, 20.194], [1.968, 7.386, 20.921], [4.228, 5.623, 24.046], [7.035, 6.996, 15.475], [6.812, 3.875, 22.943], [6.916, 9.424, 18.741], [10.623, 7.376, 24.473], [5.379, 3.874, 24.47], [2.934, 7.376, 24.421], [5.474, 10.063, 14.528], [8.171, 4.14, 16.14], [9.471, 9.123, 24.04], [2.968, 5.627, 22.464], [0.441, 2.126, 22.652], [5.687, 9.125, 22.653], [0.385, 0.08, 16.361], [9.473, 2.124, 24.041], [1.42, 1.83, 16.352], [0.309, 7.268, 18.259], [5.374, 0.374, 24.472], [8.263, 9.31, 20.252], [8.181, 0.376, 24.405], [10.621, 0.374, 24.469], [7.184, 5.724, 16.993], [3.792, 0.11, 19.383], [8.184, 3.877, 24.418], [8.724, 9.051, 16.157], [6.804, 0.375, 22.94], [8.215, 2.132, 22.457], [5.694, 0.629, 19.08], [0.444, 5.626, 22.656], [10.626, 3.873, 24.471], [9.317, 0.417, 20.015], [1.558, 0.375, 22.947], [9.473, 5.622, 24.043], [5.883, 4.114, 17.248], [1.967, 3.785, 20.82], [6.807, 7.375, 22.939], [4.785, 5.714, 20.051], [2.503, 5.583, 20.218], [1.687, 0.424, 20.869], [5.873, 7.181, 17.871], [2.966, 2.121, 22.466], [8.945, 5.562, 20.363], [5.688, 2.125, 22.652], [8.389, 2.147, 20.374], [9.53, 3.72, 20.232], [2.699, 3.552, 15.965], [9.85, 9.824, 13.742], [4.094, 8.941, 16.647], [3.824, 10.155, 15.308], [5.643, 7.195, 19.627], [1.835, 1.979, 18.314], [9.243, 6.191, 17.177], [6.936, 7.457, 20.789], [6.134, 2.558, 14.686], [7.421, 5.432, 19.043], [2.93, 7.598, 16.819], [2.675, 6.996, 18.402], [2.721, 9.569, 14.34], [3.561, 6.178, 16.029], [8.285, 6.256, 13.756], [9.507, 10.339, 15.424], [10.434, 3.181, 16.711], [2.729, 4.843, 16.939], [9.917, 4.707, 16.224], [3.297, 1.086, 15.964], [0.88, 1.984, 14.405], [1.387, 7.897, 16.359], [3.296, 4.443, 18.527], [7.24, 4.559, 13.365], [1.097, 8.972, 18.868], [6.544, 8.982, 16.537]]}, "notes_on_the_results": {"known_limit": "Where our DFT code holds a lanthanide's 4f shell in the core, it uses pslibrary's PAW files with an added f projector. That projector was set by agreement with VASP, so a repeat in VASP isn't wholly independent. "}, "run_times": ["melt and quench of 2 cells with the learned potential PET-MAD, 64 runs (170 atoms): 2,067 to 5,485 s each on 4 vCPUs (AMD EPYC, Intel Xeon).", "r²SCAN relaxation in our DFT code, 127 runs (170 atoms): 118 to 1,572 s each on 16 vCPUs (AMD EPYC, Intel Xeon).", "HSE06 single point in our DFT code, 4 runs (170 atoms): 917 to 1,765 s each on 16 vCPUs (AMD EPYC, Intel Xeon)."]}